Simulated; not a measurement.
{"formula": "TiF4", "space_group": "Pnma", "property": "point defect", "of": {"defect": "F vacancy", "site": ["F", "4c", 0.296, 0.25, 0.4189]}, "method": {"name": "HSE06 supercell at one k-point, with the atoms held where r²SCAN+rVV10 left them after a search in PBEsol, and corrected for its size", "program": "VASP 6.6.1, with our DFT code for the band gap and the permittivities, and pydefect 0.10.1 for the correction", "known_error": "Seven anion vacancies' levels were 0.5 eV from measured ones on average."}, "notes": ["The remaining notes are on the crystal's structure and ground state.", "A real form can lie above another if it is made at high pressure or temperature. DFT can also misrank two forms, as r²SCAN puts rutile above anatase, and hcp Co above bcc.", "The gap of a halide in r²SCAN+rVV10 is typically 25 to 35% too narrow, by our tests."], "caution": "Some of these results are doubtful; see the notes after them.", "values": {"stable_charges": null, "transition_levels": null}, "structure": {"cell": {"a": 22.131, "b": 3.859, "c": 9.401}, "sites": [["Ti", "4c", 0.0732, 0.25, 0.1434], ["Ti", "4c", 0.0983, 0.25, 0.5522], ["Ti", "4c", 0.2366, 0.25, 0.297], ["F", "4c", 0.0242, 0.25, 0.6169], ["F", "4c", 0.0694, 0.25, 0.3549], ["F", "4c", 0.0895, 0.25, 0.9633], ["F", "4c", 0.1386, 0.25, 0.7114], ["F", "4c", 0.1606, 0.25, 0.1847], ["F", "4c", 0.1769, 0.25, 0.4511], ["F", "4c", 0.2715, 0.25, 0.7992], ["F", "4c", 0.2753, 0.25, 0.1348], ["F", "4c", 0.296, 0.25, 0.4189], ["F", "4c", 0.3997, 0.25, 0.0345], ["F", "4c", 0.4218, 0.25, 0.6605], ["F", "4c", 0.4943, 0.25, 0.365]], "relaxed_in": "r²SCAN+rVV10", "starting_structure": "a calculated one from the Materials Project"}, "ground_state": {"method": "r²SCAN+rVV10", "program": "our DFT code", "energy_above_hull_meV_per_atom": 9, "magnetic_order": "none"}, "notes_on_the_results": {"notes": ["Charges from +1 to −1 were calculated, in a supercell of 180 atoms whose images lie 9.4 Å apart. There, at one mean-value k-point, away from Γ, VASP relaxed six defect structures with PBEsol, and then, with r²SCAN+rVV10, the best at each charge that the defect held. A relaxation stops, often at its first step in the second functional, once it is predicted to gain under 4 meV more in the first or 8 meV in the second, and that gain is counted. One that runs out of steps may have up to 50 meV left. The size correction (after Kumagai and Oba) uses a static permittivity of 5 to 22 by axis. Of three sites it is on the one that is lowest at a charge of +1, by 0.06 and 0.73 eV in PBEsol. Its other charges were started only there, and on another site its levels may differ. Of the twelve sites that F has, only three were calculated.", "VASP then ran HSE06 on three of the defect's structures and on the perfect cell, with the atoms held. Those are the states that were stable in r²SCAN or might become so, and the hybrid hasn't tested any other charge. The valence-band top is the perfect cell's highest level, moved by r²SCAN's step from its k-point to the true top, and the gap of 6.5 eV is HSE06's by our DFT code.", "Its levels in HSE06 aren't settled, since not every run finished soundly.", "Counting from the valence-band top, the study from r²SCAN+rVV10's energies, in the same gap, has (+1/0) at 5.13 eV; (0/−1) at 6.04 eV. Not all of that study's levels are settled.", "These further numbers aren't settled. By HSE06's own states, at +1 and 0, (+1/0) lies 1.53 eV below the conduction-band bottom.", "The remaining notes are on the crystal's structure and ground state.", "The crystal lies 9 meV per atom above another structure of this formula, one from our own calculations in space group P-42_1m."]}, "run_times": {"this_property": ["Our DFT code, r²SCAN single point (60 atoms, 12 k-points): 35 s on 4 vCPUs (AMD EPYC).", "Our DFT code, r²SCAN single point (60 atoms, 48 k-points): 28 s on 16 vCPUs (AMD EPYC).", "Our DFT code, r²SCAN single point with band energies, 3 runs (60 atoms, 12 k-points): from 11 s (bands at 6 k-points) to 40 s (bands at 49 k-points) on 16 vCPUs (AMD EPYC), summing to 65 s.", "Our DFT code, HSE06 single point with band energies (60 atoms, 10 k-points, bands at 1 k-point): 3.5 min on 32 vCPUs (AMD EPYC).", "Our DFT code, r²SCAN single point with band energies (60 atoms, 24 k-points, bands at 4 k-points): 15 s on 16 vCPUs (AMD EPYC).", "Our DFT code, r²SCAN DFPT Γ-point phonons, permittivity and Born charges with their ground state (60 atoms, 12 k-points, further k-points of its own for the field's response): 4.1 min on 16 vCPUs (AMD EPYC).", "pydefect, finite-size charge corrections, 7 runs: 5 to 6 s each on 4 vCPUs, summing to 39 s.", "Its runs, timed or not, include those on the perfect crystal, and the semilocal search for the defect's structures."]}}